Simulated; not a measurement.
{"step": "H2O* + F* → HF* + OH*", "face": "Mo(110)", "about": "Part of a network of reactions for the thermal atomic layer deposition of Mo on itself. The slab was cut from the crystal at rev-vdW-DF2's lattice (a = 3.149 Å), and is 6.7 Å thick, with its lowest 50% of atoms held. In rev-vdW-DF2's tests of this slab with Cl, CO and an adatom, a finer k-mesh than the energies' moved an energy of adsorption by up to 0.03 eV (1.5%), a wider cell (where the site was the same) by 0.02 eV (0.8%), and more held layers by 0.02 eV (0.9%), where the percentages are of those energies' mean size. ", "method": "Plane-wave PAW DFT in our DFT code. rev-vdW-DF2 made the structures and vibrations, from starts that learned potentials proposed, and r²SCAN+rVV10, optB88-vdW and RPBE are single points on those structures. optB88-vdW is close kin to rev-vdW-DF2, so their agreement shows little, and RPBE has no dispersion, so it binds large fragments too weakly. A star marks what is adsorbed. Each fragment is alone in its cell on a clean face, where a film that grows is crowded and rough. Energies are electronic, with no zero-point energy unless they say so. The slab is Mo64, with its lowest 32 atoms held, in a cell of 1.12 nm² by 22.5 Å, with a dipole correction. Its k-mesh is 2×2 shifted for structures and 3×3 for energies, which are extrapolated from a Gaussian smearing of 0.2 eV. Each energy had a search for lower electronic states. rev-vdW-DF2's also tested for a magnet, and the other methods have spin only where it found one. Wavenumbers are with the slab held still, so by the reduced mass the stretch of a bond to one of its atoms is too low, by up to about half where that atom is much the lighter. Reactants and products are each at their lowest found, and apart, from runs that aren't among those timed here. Atoms count as bonded within 1.22 times the sum of their covalent radii plus 0.1 Å, and hollows of different stacking aren't told apart.", "search": "The learned potential PET-MAD began 18 scans and 40 guesses with the bonds half made, and refined the lowest, which it also tried at 24 other places. Another learned potential climbed from 32 copies of the lowest tops. DFT tried 2 of the lowest paths, and a lower one may exist. Moves between sites and conformers are taken to be faster than the step. One calculator jumped between all these structures, which is the likely cause of any warning on its trajectory's energy.", "known_errors": ["Against 15 barriers of small molecules on Ru, Rh, Ir and NiAl, derived from measurements (three are those of functionals that match molecular beams, one of them RPBE), the mean absolute error was 0.41 eV (46% of the mean size) in rev-vdW-DF2, 0.50 (55%) in r²SCAN+rVV10, 0.35 (39%) in optB88-vdW and 0.16 (18%) in RPBE. On average rev-vdW-DF2 put the 7 from the gas 0.56 eV (77%) too low, the 5 splittings on the surface 0.29 eV (31%) too low and the 3 recombinations 0.28 eV (22%) too high. In rev-vdW-DF2, 29 differences between them of over 0.2 eV (0.87 on average) were 58% off, and 86% had the right sign. So rev-vdW-DF2 missed our pass mark (0.2 eV and 25%, with differences under 50% off and 85% right in sign). RPBE met it. Trends between faces are barely tested. No measured case had a halogen, a precursor or a large ligand, or was on Mo or a silicide.", "A random 162 steps were searched again on PET-MAD alone, about three times as hard and from another seed. In rev-vdW-DF2 its top was over 0.1 eV lower (about 14% of a typical barrier) in 24, and that much higher in 11. Only 10 of the lower ones were converged saddles that lead to the products, and those were at most 0.5 eV lower.", "As a test of the program alone, VASP made r²SCAN+rVV10 single points on the same structures for 1099 steps of smaller fragments without spin. Its barriers differed from our DFT code's by a mean 0.004 eV (0.6% of their mean size), and by at most 0.03."], "outcome": "The top is a saddle that was converged on DFT's forces, with a negative curvature along its mode. DFT relaxations from its two sides gave the structures before and after it. Those could stop at 0.05 eV/Å, so either may be a shelf and no true minimum.", "top_above_the_reactants_eV": {"rev-vdW-DF2": 0.48, "r²SCAN+rVV10": 0.57, "optB88-vdW": 0.51, "RPBE": 0.48, "range": "0.09 eV, 18% of their mean size (0.09 eV without RPBE)"}, "reaction_energy_eV": {"rev-vdW-DF2": 0.24, "r²SCAN+rVV10": 0.3, "optB88-vdW": 0.28, "RPBE": 0.29, "range": "0.06 eV, 22% of their mean size (0.06 eV without RPBE)", "signs": "agree"}, "rates": {"about": "By transition-state theory, at kT/h over the highest in free energy of the top and the two sides, with no tunnelling, diffusion or count of equivalent paths. Where two fragments meet, a constant is per site, and is to be multiplied by both coverages. The adsorbate's atoms vibrate harmonically on a rigid slab, with imaginary modes and those under 50 cm⁻¹ raised to that, which understates the entropy of what is loosely bound.", "°C": [200, 300, 400], "forward": {"rev-vdW-DF2_zero_point_change_to_the_top_eV": -0.07, "rev-vdW-DF2_prefactor_over_the_top_at_300_°C_per_s": "3.5e+12", "log10_rate_constant_per_s": {"rev-vdW-DF2": [8.1, 8.9, 9.5], "r²SCAN+rVV10": [7.1, 8.1, 8.8], "optB88-vdW": [7.8, 8.7, 9.3], "RPBE": [8.1, 8.9, 9.5], "range": [1.0, 0.8, 0.7], "range_without_RPBE": [1.0, 0.8, 0.7]}}, "backward": {"rev-vdW-DF2_zero_point_change_to_the_top_eV": 0.0, "rev-vdW-DF2_prefactor_over_the_top_at_300_°C_per_s": "3.9e+12", "log10_rate_constant_per_s": {"rev-vdW-DF2": [10.1, 10.5, 10.9], "r²SCAN+rVV10": [9.7, 10.2, 10.6], "optB88-vdW": [10.2, 10.6, 10.9], "RPBE": [10.6, 11.0, 11.2], "range": [0.9, 0.8, 0.6], "range_without_RPBE": [0.5, 0.4, 0.3]}}}, "in_rev-vdW-DF2": {"apart": {"H2O*": "O to 1 Mo", "F*": "F to 3 Mo", "HF*": "F to 1 Mo", "OH*": "O to 3 Mo"}, "along_the_path": {"before": {"eV_against_the_top_on_the_structures_mesh": -0.57, "parting_O1–H2_Å": 1.05, "forming_H2–F4_Å": 1.39, "bonded": "O to 2 Mo; F to 1 Mo"}, "top": {"eV_against_the_top_on_the_structures_mesh": 0.0, "parting_O1–H2_Å": 3.01, "forming_H2–F4_Å": 0.96, "bonded": "O to 2 Mo; F to 1 Mo"}, "after": {"eV_against_the_top_on_the_structures_mesh": -0.01, "parting_O1–H2_Å": 3.49, "forming_H2–F4_Å": 0.97, "bonded": "O to 2 Mo; F to 1 Mo"}}, "at_the_top": {"bonds_to_the_slab_Å": {"O1–Mo(s)": [2.11, 2.14], "F4–Mo(s)": [2.46]}, "own_bonds_Å": {"O1–H3": 0.98, "H2–F4": 0.96}, "bader_charge_e": -0.7, "bader_charges_e": {"O1": -1.16, "H2": 0.65, "H3": 0.55, "F4": -0.74}, "work_function_eV": {"clean": 4.84, "with_it": 4.64}, "d_band_centre_of_the_bonded_atoms_when_clean_eV": -0.21, "largest_move_of_a_slab_atom_Å": 0.12, "wavenumbers_cm-1": "161i 88 95 143 151 281 400 444 504 673 3373 3583", "structure_Å": "O1 0.00 0.00 1.66; H2 2.91 0.36 2.34; H3 -0.73 -0.22 2.27; F4 2.56 1.25 2.47; Mo(s) 0.62 -1.26 0.08; Mo(s) -0.45 1.36 0.07; Mo(s) 2.41 1.37 0.02"}}, "run_times": ["a search for a fragment's poses with the learned potential PET-MAD (67 atoms): 46 s on 16 vCPUs (AMD EPYC).", "a search for a step's saddles with the learned potential PET-MAD (68 atoms): 911 s on 16 vCPUs (AMD EPYC).", "rev-vdW-DF2 search for a saddle and its ends in our DFT code, with the learned potential PET-MAD choosing the steps (68 atoms): 467 s on 16 vCPUs (AMD EPYC).", "rev-vdW-DF2 relaxation of a slab in our DFT code (64 atoms): 29 s on 16 vCPUs (AMD EPYC).", "rev-vdW-DF2 single point on a slab in our DFT code, with a search for lower electronic states, 3 runs (64 to 68 atoms): 19 to 355 s each on 16 vCPUs (AMD EPYC).", "r²SCAN+rVV10 single point on a slab in our DFT code, with a search for lower electronic states, 2 runs (64 to 68 atoms): 123 to 176 s each on 16 vCPUs (AMD EPYC).", "optB88-vdW single point on a slab in our DFT code, with a search for lower electronic states, 2 runs (64 to 68 atoms): 37 to 58 s each on 16 vCPUs (AMD EPYC).", "RPBE single point on a slab in our DFT code, with a search for lower electronic states, 2 runs (64 to 68 atoms): 32 to 52 s each on 16 vCPUs (AMD EPYC).", "searches for saddles and their ends with a learned potential, and not DFT (68 atoms): 35 s on one shared H100.", "rev-vdW-DF2 force constants of an adsorbate by finite differences in our DFT code (68 atoms): 413 s on 16 vCPUs (AMD EPYC)."]}